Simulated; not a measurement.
{"formula": "CsOsHCl6", "space_group": "P-1", "property": "magnetic ground state among collinear orders", "method": {"name": "r²SCAN+rVV10", "program": "dft", "known_error": "On insulators without a U in our tests, it told rightly whether a magnet has a net moment or is an antiferromagnet in 124 of 135, missed measured ordered moments by 0.4 μB on average, and gave an order to 9 of 22 that really have none. Its competing phases and elements may have used any of our builds. Put on one zero, their energies agreed within 0.13 meV per atom in nine of ten, but about one magnetic run in fifty ended in another state."}, "notes": ["The moments are spins alone, and a site's is that within a sphere whose radius is about 0.4 of its atom's shortest bond. That holds only a third to three quarters of a 4d or 5d ion's spin.", "A label such as Cl2 counts that element's sites, in the structure's order.", "The values with spin–orbit coupling rest on a further run, with no atom moved and the spins started along c. All the others leave it out.", "Without a U, the gap in r²SCAN+rVV10 of a compound with moments on an open d shell can be several times too narrow.", "The magnetic orders were compared without spin–orbit coupling, which is strong on Os, and can change which is lowest."], "caution": "Some of these results are doubtful; see the notes after them.", "structure": {"cell": {"a": 6.037, "b": 6.115, "c": 6.298, "alpha": 79, "beta": 78.17, "gamma": 94.22}, "sites": [["Cs", "1a", 0, 0, 0], ["Os", "1h", 0.5, 0.5, 0.5], ["H", "1g", 0, 0.5, 0.5], ["Cl", "2i", 0.1637, 0.3247, 0.4375], ["Cl", "2i", 0.2929, 0.5631, 0.8307], ["Cl", "2i", 0.4277, 0.8418, 0.306]], "relaxed_in": "r²SCAN+rVV10", "starting_structure": "a calculated one from the Alexandria database"}, "values": {"magnetic_order": "antiferromagnetic", "kind_of_order_is_decided_in_this_method": true, "net_moment_μB_per_formula_unit": 0.0, "site_moments_μB": {"Os": [1.14, -1.14], "Cl2": [0.08, -0.08], "Cl3": [0.07, -0.07]}, "with_spin_orbit": {"sizes_of_spin_moments_μB": {"Os": 1.06}}, "without_it_on_the_same_k_points": {"sizes_of_spin_moments_μB": {"Os": 1.14}}, "list_of_orders": [{"order": "the ground state's order (spins opposed in all of the Os–Os pairs at 6.04 Å, all at 6.11 Å and all at 6.30 Å)", "energy_meV_per_magnetic_atom": -9.9}, {"order": "spins opposed in all of the Os–Os pairs at 6.04 Å, none at 6.11 Å and all at 6.30 Å", "energy_meV_per_magnetic_atom": -9.4}, {"order": "spins opposed in all of the Os–Os pairs at 6.04 Å, all at 6.11 Å and none at 6.30 Å", "energy_meV_per_magnetic_atom": -6.0}, {"order": "spins opposed in none of the Os–Os pairs at 6.04 Å, none at 6.11 Å and all at 6.30 Å", "energy_meV_per_magnetic_atom": -4.9}, {"order": "parallel spins", "energy_meV_per_magnetic_atom": 0}]}, "ground_state": {"method": "r²SCAN+rVV10", "program": "dft", "energy_above_hull_meV_per_atom": 38}, "notes_on_the_results": {"notes": ["By their coarse meshes of k-points, the list's energies can be several meV off.", "Spins are opposed in all of the Os–Os pairs at 6.04 Å and in all at 6.11 Å. The spins form alternating (111) layers, 3.9 Å apart. With its spins parallel, the net moment is 2.00 μB per formula unit, which counts the spin outside the spheres too.", "This is the lowest state found from 13 collinear starts. The list's distances and energies, per Os, are from rougher runs with fewer k-points, on the structure relaxed from parallel spins. With the full k-points, and relaxed only where that promised a gain, this state lies 9.9 meV per Os below parallel spins. Relaxing this order promised next to no gain, so its structure is the one to which the parallel start relaxed. The list leaves out further states, from −4.7 up.", "By the formula's charges, its Os has four 5d electrons, and in an octahedron spin–orbit coupling usually leaves such an ion with no moment (J = 0). So the real crystal may well have no moments on Os, and no order of them. In our tests K₂OsBr₆ and Ba₂YIrO₆ kept their moments even with the coupling, though both are really non-magnetic (Warzanowski et al., doi:10.1103/PhysRevB.108.125120, 2023; and Hammerath et al., arXiv:1707.06027, 2017)."]}}